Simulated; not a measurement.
{"formula": "Sr6YCr(BO3)6", "space_group": "R-3", "property": "phonon spectrum", "method": {"name": "harmonic phonons by finite displacements in r²SCAN+U", "program": "The DFT code for the forces and phonopy 4.13 for the interpolation, with our own scripts for the force constants and sums", "known_error": "In our tests of r²SCAN on magnetic insulators, mostly with a U, the highest optical frequency at Γ, without any longitudinal shift, was typically 1% from the measured one and at worst 35% (17 crystals), and the entropy, which lacks the spins' part, up to 22% too low (4)."}, "notes": ["The force constants are from frozen waves at 4 distinct wavevectors, on a superlattice that is at least 15 Å across.", "The LO–TO splitting is from Born charges and ε∞ found by perturbation theory with PBEsol+U, on the crystal as relaxed in PBEsol+U, with a U of 2.8 eV on Cr, so the longitudinal modes and the highest frequency are less sure than the rest.", "The optical frequencies at Γ are without the shift of the longitudinal modes.", "The sums over the modes are given whether or not the crystal survives to each temperature, and leave out anharmonicity, thermal expansion and the spins' part.", "An instability between the calculated wavevectors could be missed, as could a weak one to a uniform strain.", "The Debye temperature is that of a Debye spectrum with the same mean frequency, and can lie far from the usual one, which rests on the sound waves.", "The dispersion's lines are in the reciprocal axes of the conventional cell, and run from Γ up to the wave that doubles the primitive cell. A point with * is interpolated, which is least sure for the lowest branches, and can make a real mode imaginary. At ζ = 0 the longitudinal modes have their shift for that direction. Only the lowest and the highest modes are listed, and … stands for the rest.", "Wavevectors q are in the reciprocal axes of the conventional cell. After ≡ comes the shortest equivalent one.", "The remaining notes are on the crystal's structure and ground state.", "In our tests on oxides, the gap in r²SCAN with a U missed measured ones by 0.5 eV on average, and was about as often too wide as too narrow.", "r²SCAN+U can choose the wrong magnetic order, or give one to a crystal that really has none."], "caution": "The crystal's structure or ground state is in some doubt; see the notes after the results.", "values": {"has_imaginary_modes": false, "highest_frequency_cm-1": 1357, "optical_frequencies_at_gamma_cm-1": [96, 102, 104, 104, 104, 104, 112, 120, 120, 121, 136, 136, 148, 153, 158, 158, 162, 171, 171, 171, 186, 186, 197, 197, 201, 201, 208, 215, 215, 219, 223, 223, 238, 239, 241, 241, 250, 250, 279, 279, 279, 284, 298, 298, 306, 306, 308, 338, 338, 339, 342, 347, 347, 368, 401, 401, 431, 581, 581, 585, 585, 587, 590, 606, 611, 611, 613, 624, 624, 745, 745, 751, 761, 761, 767, 930, 935, 935, 936, 936, 945, 1196, 1207, 1207, 1223, 1223, 1291, 1291, 1293, 1295, 1295, 1310, 1317], "highest_longitudinal_frequency_at_gamma_cm-1": 1344, "frequencies_at_zone_boundary_cm-1": {"q = (1/2, 0, 1/2)": [67, 75, 75, 84, 95, 95, 98, 109, 114, 119, 121, 124, 125, 132, 133, 145, 148, 148, 150, 157, 168, 170, 172, 178, 185, 194, 196, 201, 209, 209, 212, 215, 219, 221, 230, 232, 239, 245, 246, 250, 262, 275, 276, 281, 291, 300, 302, 304, 308, 319, 334, 345, 345, 350, 351, 368, 390, 400, 405, 432, 578, 581, 582, 587, 588, 594, 606, 607, 614, 621, 621, 624, 745, 748, 756, 762, 765, 766, 931, 933, 935, 938, 940, 943, 1210, 1211, 1216, 1219, 1254, 1266, 1279, 1293, 1301, 1314, 1327, 1352], "q = (0, 1/2, 1) ≡ (1/2, 1/2, 0)": [73, 79, 83, 86, 90, 93, 99, 104, 112, 116, 116, 122, 125, 133, 143, 143, 145, 146, 150, 162, 164, 172, 174, 180, 180, 181, 187, 196, 202, 208, 217, 219, 224, 229, 231, 236, 239, 248, 251, 263, 268, 271, 277, 280, 286, 292, 298, 302, 319, 319, 334, 339, 348, 350, 356, 361, 362, 401, 424, 431, 578, 583, 584, 587, 591, 594, 606, 612, 614, 614, 621, 622, 745, 748, 756, 763, 766, 770, 932, 932, 935, 938, 941, 943, 1197, 1210, 1212, 1214, 1221, 1275, 1285, 1289, 1302, 1324, 1329, 1352], "q = (0, 0, 3/2) ≡ (0, 1, 1/2)": [76, 76, 84, 84, 84, 97, 107, 109, 109, 109, 109, 120, 129, 129, 136, 136, 146, 157, 157, 157, 171, 171, 171, 177, 185, 192, 192, 194, 194, 211, 213, 222, 222, 225, 225, 239, 239, 244, 248, 248, 255, 271, 285, 285, 292, 292, 296, 315, 315, 320, 349, 350, 350, 351, 351, 355, 361, 403, 403, 439, 580, 580, 588, 588, 594, 596, 606, 606, 615, 617, 617, 624, 745, 745, 752, 767, 767, 768, 931, 931, 932, 941, 942, 942, 1211, 1211, 1215, 1215, 1226, 1247, 1287, 1287, 1309, 1330, 1330, 1348]}, "dispersion_cm-1": {"(ζ, 0, 0)": {"ζ = 0": [0, 0, 0, 96, 102, 104, 104, 104, 107, 112, 120, 121, 122, 136, 136, 148, 153, 158, 162, "…", 1293, 1295, 1295, 1310, 1317, 1344], "ζ = 3/4*": [70, 76, 88, 90, 94, 98, 100, 105, 107, 110, 113, 120, 126, 133, 136, "…", 1286, 1306, 1321, 1329, 1352], "ζ = 3/2": [73, 79, 83, 86, 90, 93, 99, 104, 112, 116, 116, 122, 125, 133, 143, "…", 1289, 1302, 1324, 1329, 1352]}, "(ζ, ζ, 0)": {"ζ = 0": [0, 0, 0, 96, 102, 104, 104, 104, 107, 112, 120, 121, 122, 136, 136, 148, 153, 158, 162, "…", 1293, 1295, 1295, 1310, 1317, 1344], "ζ = 1/3*": [55, 58, 86, 94, 95, 98, 101, 103, 108, 114, 117, 121, 124, 127, 133, "…", 1291, 1300, 1319, 1332, 1348], "ζ = 1/2": [73, 79, 83, 86, 90, 93, 99, 104, 112, 116, 116, 122, 125, 133, 143, "…", 1289, 1302, 1324, 1329, 1352]}, "(0, 0, ζ)": {"ζ = 0": [0, 0, 0, 96, 103, 104, 104, 104, 104, 112, 120, 120, 131, 136, 136, 148, 153, 158, 158, 162, 171, 171, 179, "…", 1293, 1295, 1295, 1295, 1317, 1334], "ζ = 3/4*": [79, 79, 90, 90, 91, 96, 96, 96, 99, 116, 116, 119, 134, 134, 141, 146, 146, 151, 158, 162, 166, 166, "…", 1282, 1282, 1287, 1306, 1321, 1321, 1357], "ζ = 3/2": [76, 76, 84, 85, 85, 97, 107, 109, 109, 109, 109, 120, 129, 129, 136, 136, 146, 157, 157, 157, 171, 171, 171, "…", 1247, 1287, 1287, 1309, 1330, 1330, 1348]}}, "density_of_states": {"bin_width_cm-1": 100, "percent_of_modes": [7, 22, 20, 11, 3, 6, 6, 6, 0, 6, 0, 0, 9, 4]}, "mean_frequency_cm-1": 476, "mean_frequency_by_element_cm-1": {"Sr": 137, "Y": 186, "Cr": 321, "B": 900, "O": 473}, "debye_temperature_of_the_mean_frequency_K": 914, "widest_gap_cm-1": 251, "branch_groups": [{"branches": 50, "range_cm-1": [0, 320], "kinetic_energy_percent": {"O": 51, "Sr": 36}}, {"branches": 10, "range_cm-1": [334, 439], "kinetic_energy_percent": {"O": 70, "Cr": 17}}, {"branches": 6, "range_cm-1": [578, 596], "kinetic_energy_percent": {"O": 92}}, {"branches": 6, "range_cm-1": [605, 626], "kinetic_energy_percent": {"O": 88, "B": 10}}, {"branches": 6, "range_cm-1": [745, 770], "kinetic_energy_percent": {"B": 77, "O": 23}}, {"branches": 6, "range_cm-1": [930, 945], "kinetic_energy_percent": {"O": 99}}, {"branches": 12, "range_cm-1": [1196, 1357], "kinetic_energy_percent": {"B": 73, "O": 27}}], "zero_point_energy_meV_per_atom": 88.6, "vibrational_free_energy_meV_per_atom": {"50 K": 88, "100 K": 87, "200 K": 78, "298 K": 62, "600 K": -18, "1000 K": -175}, "vibrational_entropy_J_per_K_mol_atoms": {"50 K": 1.2, "100 K": 4.8, "200 K": 12.2, "298 K": 18.3, "600 K": 31.8, "1000 K": 43.4}, "isochoric_heat_capacity_J_per_K_mol_atoms": {"50 K": 2.9, "100 K": 7.8, "200 K": 13.6, "298 K": 16.8, "600 K": 21.6, "1000 K": 23.5}, "isochoric_specific_heat_at_298_K_J_per_g_K": 0.528, "mean_on_site_force_constant_N_per_m": {"Sr": 117, "Y": 241, "Cr": 374, "B": 618, "O": 304}, "rms_displacement_along_one_axis_at_298_K_Å": {"Sr": 0.084, "Y": 0.072, "Cr": 0.064, "B": 0.076, "O": 0.09}, "rms_displacement_along_one_axis_at_0_K_Å": {"Sr": 0.04, "Y": 0.036, "Cr": 0.037, "B": 0.052, "O": 0.059}, "rms_displacement_by_axis_at_298_K_Å": {"Sr": {"c": 0.082, "perpendicular to c": 0.084}, "Y": {"c": 0.068, "perpendicular to c": 0.075}, "Cr": {"c": 0.059, "perpendicular to c": 0.067}, "B": {"c": 0.073, "perpendicular to c": 0.078}, "O": {"c": 0.084, "perpendicular to c": 0.093}}}, "structure": {"cell": {"a": 12.194, "c": 9.141}, "sites": [["Sr", "18f", 0.0426, 0.4716, 0.3049], ["Y", "3a", 0, 0, 0], ["Cr", "3b", 0, 0, 0.5], ["B", "18f", 0.057, 0.1923, 0.2414], ["O", "18f", 0.0071, 0.2632, 0.1908], ["O", "18f", 0.0326, 0.8715, 0.1509], ["O", "18f", 0.0432, 0.157, 0.3874]], "relaxed_in": "r²SCAN+U (U = 1 eV on Cr)", "starting_structure": "a calculated one from the Materials Cloud three-dimensional crystals database, as copied in the data set Massive Atomic Diversity"}, "ground_state": {"method": "r²SCAN+U", "program": "dft", "energy_above_hull_meV_per_atom": 0, "magnetic_order": "ferromagnetic", "kind_of_order_is_decided_in_this_method": false}, "notes_on_the_results": {"notes": ["The zone's boundary is listed only where a wave doubles the cell. The softest mode there has 70% of its kinetic energy on Sr and 20% on O. Sr moves furthest.", "The forces are those of its calculated ferromagnetic order at 0 K.", "The remaining notes are on the crystal's structure and ground state.", "The magnetic order is undecided, since the lowest states are too close to rank with confidence. The spins lie 7.7 Å or more apart and hardly couple, so they would be paramagnetic at all but the lowest temperatures."]}, "run_times": {"this_property": ["r²SCAN+U single point, 150 runs (spin-polarised): from 14 s (32 atoms, 32 k-points) to 2.7 min (64 atoms, 16 k-points) on 16 vCPUs, summing to 2.1 h.", "PBEsol+U single point (32 atoms, 3×3×3 k-mesh, spin-polarised): 15 s on 4 vCPUs (AMD EPYC).", "PBEsol+U single point (32 atoms, 100 k-points, spin-polarised): 14 s on 16 vCPUs (AMD EPYC).", "PBEsol+U relaxation (32 atoms, 3×3×3 k-mesh, spin-polarised, 7 steps): 12 s on 16 vCPUs (AMD EPYC).", "PBEsol+U single point with band energies, 4 runs (32 atoms, 100 k-points, spin-polarised): from 15 s (bands at 7 k-points) to 26 s (bands at 52 k-points) on 16 vCPUs (AMD EPYC), summing to 77 s.", "PBEsol+U DFPT permittivity and Born charges with their ground state (32 atoms, 3×3×3 k-mesh, 4×4×4 k-mesh for the field's response in a reduced basis, spin-polarised): 3.3 min on 16 vCPUs (AMD EPYC).", "phonopy, phonon spectrum and thermal properties from given force constants (32 atoms): 8 s on 4 vCPUs (AMD EPYC).", "phonopy, phonon density of states from given force constants (32 atoms): 4 s on 4 vCPUs (AMD EPYC).", "phonopy, phonon dispersion from given force constants (32 atoms): 2 s on 4 vCPUs (AMD EPYC).", "Together these used 35 vCPU-hours."]}}